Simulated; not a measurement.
{"formula": "BiZrNbO6", "space_group": "P-31c", "property": "band gap", "method": {"name": "HSE06, without phonons or spin–orbit coupling, but for the values that name the coupling", "program": "dft", "known_error": "In our tests on 25 oxides of early transition metals to which it gave 2 to 4 eV, HSE06 missed the measured gap, mostly an edge of absorption, by 0.4 eV on average, and was usually too wide."}, "notes": ["The change that spin–orbit coupling makes to the gap is from HSE06 made self-consistent with it."], "values": {"band_gap_eV": 3.0, "gap_type": "indirect", "valence_top_at": "Γ", "conduction_bottom_at": "M", "least_direct_gap_eV": 3.5, "least_direct_gap_at": "Γ", "band_gap_with_spin_orbit_eV": 2.65, "least_direct_gap_with_spin_orbit_eV": 2.87}, "structure": {"cell": {"a": 5.42, "c": 9.764}, "sites": [["Bi", "2b", 0, 0, 0], ["Zr", "2c", "1/3", "2/3", 0.25], ["Nb", "2d", "2/3", "1/3", 0.25], ["O", "12i", 0.0141, 0.3699, 0.6389]], "relaxed_in": "r²SCAN", "starting_structure": "a calculated one from the Alexandria database"}, "ground_state": {"method": "r²SCAN", "program": "dft", "energy_above_hull_meV_per_atom": 77, "band_gap_eV": 2.29, "band_gap_with_spin_orbit_eV": 2.0, "magnetic_order": "none"}, "run_times": {"this_property": ["HSE06 single point (18 atoms, 48 k-points): 21 s on 16 vCPUs (AMD EPYC).", "HSE06 single point with band energies (18 atoms, 18 k-points, bands at 1 k-point): 23 s on 16 vCPUs (AMD EPYC).", "HSE06+SOC single point with band energies (18 atoms, 18 k-points, bands at 1 k-point): 2.1 min on 16 vCPUs (AMD EPYC).", "Together these used 45 vCPU-minutes."]}}